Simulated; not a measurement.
{"formula": "C6H6BrCdNO3", "space_group": "P-1", "property": "effective masses", "method": {"name": "r²SCAN+rVV10 without spin–orbit coupling or phonons, as the bare bands' conductivity masses, averaged over each edge's carriers at 300 K", "program": "The DFT code and BoltzTraP2 26.3.1"}, "notes": ["A carrier's mass is the harmonic mean over directions.", "The distance to the next band is the least at one k-point, among the states within 0.1 eV of the edge.", "Values are capped at 50 mₑ. A heavier mass is only rough, and the interpolation's noise can make it far too light.", "Coordinates of k are in the reciprocal axes of the conventional cell.", "The remaining notes are on the crystal's structure and ground state.", "The gap in r²SCAN+rVV10 is typically 20 to 30% too narrow, by our tests."], "caution": "Some of these results are doubtful; see the notes after them.", "structure": {"cell": {"a": 6.941, "b": 7.99, "c": 8.8, "alpha": 74.05, "beta": 92.03, "gamma": 66.51}, "sites": [["N", "2i", 0.2125, 0.1603, 0.2018], ["H", "2i", 0.1431, 0.2978, 0.3734], ["H", "2i", 0.2928, 0.5952, 0.9436], ["H", "2i", 0.2815, 0.0433, 0.0181], ["H", "2i", 0.3422, 0.3168, 0.8429], ["H", "2i", 0.3486, 0.3775, 0.5287], ["H", "2i", 0.3696, 0.1705, 0.621], ["Cd", "2i", 0.1941, 0.8911, 0.3633], ["C", "2i", 0.1905, 0.306, 0.2564], ["C", "2i", 0.2028, 0.6204, 0.235], ["C", "2i", 0.2215, 0.4637, 0.168], ["C", "2i", 0.267, 0.1652, 0.0565], ["C", "2i", 0.2734, 0.4707, 0.0158], ["C", "2i", 0.2989, 0.3181, 0.9599], ["O", "2i", 0.1876, 0.7769, 0.1428], ["O", "2i", 0.2055, 0.589, 0.3859], ["O", "2i", 0.4346, 0.2587, 0.618], ["Br", "2i", 0.2427, 0.9253, 0.6582]], "relaxed_in": "r²SCAN+rVV10", "starting_structure": "a measured one from the Crystallography Open Database"}, "values": {"electron_mass_mₑ": 4.9, "electron_masses_by_direction_mₑ": {"at 10° from [110]": 3.1, "along [1−10]": 3.6, "normal to the ab plane": "over 50"}, "electron_density_of_states_mass_mₑ": 5.8, "effective_density_of_conduction_states_at_300_K_per_cm3": 3.5e+20, "conduction_bottom_at": "zone-boundary point k = (0, 0, 0.5)", "distance_to_the_next_conduction_band_eV": 0.24, "hole_mass_mₑ": 5.3, "hole_masses_by_direction_mₑ": {"along b": 2.7, "at 8° from the normal to the ab plane": 6.2, "at 2° from the normal to the bc plane": 24}, "hole_density_of_states_mass_mₑ": 7.2, "effective_density_of_valence_states_at_300_K_per_cm3": 4.8e+20, "valence_top_at": "zone-boundary point k = (0, 0, 0.5)", "distance_to_the_next_valence_band_eV": 0.0}, "ground_state": {"method": "r²SCAN+rVV10", "program": "dft", "energy_above_hull_meV_per_atom": 164, "magnetic_order": "none"}, "notes_on_the_results": {"notes": ["Electrons, whose edge lies at the zone-boundary point k = (0, 0, 0.5): 3.08 mₑ at 10° from [110], 3.58 along [1−10] and 230 normal to the ab plane, with a harmonic mean of 4.93. Their density-of-states mass, with all bands and valleys, is 5.83 mₑ. At the edge's own wavevector, the next band lies 0.47 eV higher. Among the states within 0.1 eV of the edge, that vertical distance falls to about 0.24 eV."], "on_the_method": {"known_error": "We have no test on bands as narrow as its electrons' and holes', whose masses depend strongly on the functional, and whose real carriers often hop as small polarons."}}, "run_times": {"this_property": ["r²SCAN+rVV10 single point with band energies, 6 runs (36 atoms, 24 k-points): from 9 s (bands at 1 k-point) to 34 s (bands at 320 k-points) on 16 vCPUs (AMD EPYC), summing to 2.1 min.", "BoltzTraP2, band interpolation and Boltzmann transport (36 atoms, 8 bands, 437 irreducible k-points): 5 s on 4 vCPUs (Intel Xeon).", "Together these used 34 vCPU-minutes."]}}